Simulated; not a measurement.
{"formula": "C16H15BrN2S2", "space_group": "P-1", "property": "band gap", "method": {"name": "HSE06, without phonons or spin–orbit coupling, but for the values that name the coupling", "program": "dft", "known_error": ""}, "notes": ["Coordinates of k are in the reciprocal axes of the conventional cell."], "structure": {"cell": {"a": 7.264, "b": 7.456, "c": 14.111, "alpha": 93.76, "beta": 97.33, "gamma": 102.34}, "sites": [["C", "2i", 0.014, 0.3632, 0.1411], ["C", "2i", 0.0249, 0.2318, 0.9783], ["C", "2i", 0.0509, 0.4337, 0.2446], ["C", "2i", 0.0619, 0.9824, 0.3036], ["C", "2i", 0.0994, 0.0699, 0.3956], ["C", "2i", 0.1366, 0.6064, 0.7139], ["C", "2i", 0.1602, 0.6768, 0.9127], ["C", "2i", 0.1602, 0.8828, 0.1517], ["C", "2i", 0.209, 0.9741, 0.249], ["C", "2i", 0.2739, 0.8266, 0.0887], ["C", "2i", 0.2894, 0.5395, 0.7775], ["C", "2i", 0.2866, 0.151, 0.4379], ["C", "2i", 0.3354, 0.6417, 0.8785], ["C", "2i", 0.3948, 0.0604, 0.2909], ["C", "2i", 0.434, 0.1471, 0.3837], ["C", "2i", 0.4278, 0.6736, 0.4136], ["H", "2i", 0.0182, 0.924, 0.565], ["H", "2i", 0.0838, 0.0797, 0.7275], ["H", "2i", 0.1153, 0.5385, 0.6411], ["H", "2i", 0.1112, 0.5827, 0.2531], ["H", "2i", 0.1546, 0.3678, 0.2834], ["H", "2i", 0.1806, 0.7553, 0.7095], ["H", "2i", 0.2391, 0.3921, 0.7831], ["H", "2i", 0.3577, 0.7879, 0.4226], ["H", "2i", 0.3708, 0.561, 0.4548], ["H", "2i", 0.4025, 0.5599, 0.9281], ["H", "2i", 0.4204, 0.5568, 0.7452], ["H", "2i", 0.4045, 0.6243, 0.3378], ["H", "2i", 0.439, 0.7725, 0.8799], ["H", "2i", 0.4197, 0.7894, 0.5868], ["H", "2i", 0.5125, 0.0603, 0.2511], ["N", "2i", 0.0277, 0.1568, 0.892], ["N", "2i", 0.1536, 0.7531, 0.0049], ["S", "2i", 0.1919, 0.3134, 0.0784], ["S", "2i", 0.3183, 0.2497, 0.5569], ["Br", "2i", 0.4647, 0.1674, 0.8969]], "relaxed_in": "r²SCAN+rVV10", "starting_structure": "a measured one from the Crystallography Open Database"}, "values": {"band_gap_eV": 3.59, "gap_type": "indirect", "valence_top_at": "zone-boundary point k = (0.5, 0, 0)", "conduction_bottom_at": "zone-boundary point k = (0.5, −0.5, 0)", "least_direct_gap_eV": 3.63, "least_direct_gap_at": "zone-boundary point k = (0.5, 0, −0.5)", "band_gap_with_spin_orbit_eV": 3.59}, "ground_state": {"method": "r²SCAN+rVV10", "program": "dft", "energy_above_hull_meV_per_atom": 220, "band_gap_eV": 2.9, "magnetic_order": "none"}, "notes_on_the_results": {"notes": ["Spin–orbit coupling doesn't change the gap in r²SCAN on this structure, and so is taken not to change HSE06's."]}, "run_times": {"this_property": ["HSE06 single point with band energies (72 atoms, 12 k-points, bands at 6 k-points): 30 s on 32 vCPUs (AMD EPYC).", "r²SCAN single point, 2 runs (72 atoms): 11 s (18 k-points) and 21 s (60 k-points) on 16 vCPUs (AMD EPYC).", "r²SCAN single point with band energies, 2 runs (72 atoms, 18 k-points): 27 s (bands at 73 k-points) and 54 s (bands at 76 k-points) on 16 vCPUs.", "r²SCAN+SOC single point with band energies (72 atoms, 18 k-points, with a search for the band edges over many further k-points): 32 s on 16 vCPUs (AMD EPYC).", "Together these used 55 vCPU-minutes.", "Of these, the runs added for a study of the band edges with spin–orbit coupling (methods run: r²SCAN, r²SCAN+SOC) used 39 vCPU-minutes.", "A calculation may also rest on runs that weren't added for it."]}}